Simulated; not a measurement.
{"material": "amorphous Ta₀.₇Ca₀.₃O₂.₀₅ on monolayer WS₂", "family": "amorphous insulators on monolayer channels", "design": {"channel": "WS2", "host": "Ta", "guest": "Ca", "share": 0.3, "nitrogen": 0}, "what": "one periodic stack of amorphous Ta₀.₇Ca₀.₃O₂.₀₅ and monolayer WS₂, with two interfaces", "formula": "Ca11Ta26W12H8O80S24", "method": "A stack is periodic, with one perfect trigonal prismatic sheet of 12 formula units between the two faces of a film of the insulator. The film was melted and quenched alone by the learned potential PET-MAD, with every mass set to 25 u, and four hydrogens on each face, which extra anions balance (two H₂O in an oxide). Restraints kept it within 21 Å, the anions apart, and each hydrogen on an anion near its face. That potential, with D3's dispersion, laid the sheet on the film and set the stack's height. Then r²SCAN+rVV10 relaxed its atoms for up to about eight steps at Γ, and r²SCAN at one other k-point lined up the sheet and the film's middle by the potentials at their atoms. The insulator's edges are medians over 6 cells of the glass alone, which PET-MAD quenched and r²SCAN relaxed. They are from PBE0 with 1/ε∞ of exact exchange, in one snapshot of PET-MAD's zero-point and 300 K vibrations. The sheet is cut from the 2H crystal, as r²SCAN+rVV10 relaxes that. Its edges are the free sheet's in HSE06, each moved as spin–orbit coupling moves r²SCAN's. The code is our DFT code, but for the crystal, the spin–orbit shifts and the glass's ε∞, which are VASP's.", "check_against_measurements": {"summary": "This method failed its check, against 20 barriers for holes by photoemission on MoS₂ and WS₂ of one or more layers. A change of insulator was 1.31 eV off (root mean square), where 0.5 was allowed and predicting no change gives 1.28. The values were 1.0 eV off, and the worst, one each of TiO₂ and ZnO, 2.5 eV. Three changes of channel on silica were 0.95 eV off, against 0.57. Six conduction edges by internal photoemission were from 0.4 eV too low to 1.4 eV too high. These figures are from before hydrogen was tethered to the anions in the melt. The channel's gap, which the barrier for electrons subtracts, is unchecked, as are the density, the permittivity and the bonds.", "properties": {}}, "caveats": ["The barriers rest on the dipoles of the film's faces, which the potential and the assumed amount of hydrogen set, and the standard errors leave that out. The potential feels no long-range field, and nothing keeps a film unpolarised. So a stack's barriers are for the film's middle, between faces whose own can differ by 2 eV. An insulator that is grown on a sheet may meet it quite differently, and its screening of the sheet's gap isn't included.", "A stack has a gap if r²SCAN gives it over 0.3 eV at its one k-point. The others are averaged in, and the mean is unsound if they are the majority.", "By our own rule, a cell is partly crystallised if its cations' strongest Bragg peak is over half a perfect crystal's. Glassy ones have 0.15 to 0.4 of it, and some lie between.", "The hybrid's gaps of these glasses can miss those of real films by about 2 eV either way. Silica's is 9.9 eV against a measured 8.9 (Afanas'ev and Stesmans, 2000).", "The quick quench leaves defects in some films, such as molecules of water, or silicon with under four anions."], "this_stack": {"electron_barrier_ev": 1.856, "hole_barrier_ev": 2.078, "r2scan_gap_at_one_k_point_ev": 2.482}, "mean_of_all_stacks": {"electron_barrier_ev": 1.362, "hole_barrier_ev": 2.572, "percent_with_a_gap": 100.0}, "partly_crystallised": false, "strongest_bragg_peak_of_the_cations": 0.241, "closest_pair_across_without_hydrogen": {"atoms": "S–O", "angstrom": 3.02}, "hydrogens_on_no_anion": 0, "quench_ps": 14.1, "structure_from_learned_potential": {"lattice_angstrom": [[10.97, 0.0, 0.0], [-5.485, 9.5, 0.0], [0.0, 0.0, 26.66]], "sites_fractional": [["W", 0.1375, 0.6474, 0.0544], ["S", 0.8043, 0.3142, 0.9962], ["S", 0.8049, 0.3154, 0.1132], ["W", 0.3031, 0.9797, 0.0551], ["S", 0.9706, 0.6471, 0.9957], ["S", 0.971, 0.6483, 0.1127], ["W", 0.1374, 0.1479, 0.0547], ["S", 0.8039, 0.8143, 0.9956], ["S", 0.8046, 0.8146, 0.1129], ["W", 0.3043, 0.4816, 0.0546], ["S", 0.9717, 0.1482, 0.9959], ["S", 0.9712, 0.1478, 0.1132], ["W", 0.4712, 0.8145, 0.0548], ["S", 0.1377, 0.4812, 0.9959], ["S", 0.138, 0.4819, 0.1132], ["W", 0.47, 0.3147, 0.0548], ["S", 0.1382, 0.9814, 0.9962], ["S", 0.1351, 0.9793, 0.1126], ["W", 0.637, 0.648, 0.0544], ["S", 0.3037, 0.3137, 0.9962], ["S", 0.3037, 0.3153, 0.1132], ["W", 0.8044, 0.9812, 0.0545], ["S", 0.4706, 0.6483, 0.9959], ["S", 0.471, 0.6484, 0.1133], ["W", 0.6388, 0.1478, 0.0549], ["S", 0.3044, 0.8146, 0.9961], ["S", 0.3038, 0.8137, 0.1133], ["W", 0.8042, 0.4809, 0.0544], ["S", 0.4701, 0.1464, 0.9974], ["S", 0.4709, 0.1478, 0.113], ["W", 0.9698, 0.8134, 0.0539], ["S", 0.6361, 0.4798, 0.9961], ["S", 0.6376, 0.4816, 0.113], ["W", 0.9714, 0.3146, 0.0546], ["S", 0.6375, 0.9815, 0.9961], ["S", 0.6378, 0.9811, 0.1134], ["Ca", 0.7447, 0.4171, 0.5445], ["O", 0.3782, 0.6851, 0.6961], ["O", 0.5785, 0.5025, 0.5421], ["Ta", 0.8366, 0.8691, 0.6013], ["Ta", 0.0701, 0.5297, 0.8268], ["O", 0.4538, 0.8842, 0.236], ["O", 0.4199, 0.3089, 0.3041], ["O", 0.3088, 0.43, 0.348], ["O", 0.8154, 0.6851, 0.6279], ["O", 0.4168, 0.4169, 0.88], ["O", 0.538, 0.1922, 0.2463], ["Ta", 0.9306, 0.6043, 0.6583], ["O", 0.6658, 0.1325, 0.6323], ["O", 0.5338, 0.7884, 0.7884], ["O", 0.7922, 0.8228, 0.7178], ["Ca", 0.7272, 0.0144, 0.4143], ["O", 0.5832, 0.3829, 0.7998], ["O", 0.4955, 0.4803, 0.6499], ["O", 0.2778, 0.0956, 0.779], ["O", 0.9499, 0.4874, 0.4837], ["O", 0.8602, 0.0758, 0.7991], ["Ta", 0.5246, 0.1691, 0.6474], ["O", 0.3722, 0.366, 0.4533], ["O", 0.8064, 0.072, 0.492], ["Ta", 0.0984, 0.3808, 0.5625], ["Ta", 0.0621, 0.6671, 0.5279], ["O", 0.8456, 0.861, 0.5332], ["O", 0.748, 0.5725, 0.8825], ["O", 0.8327, 0.6312, 0.4167], ["O", 0.5756, 0.9177, 0.5589], ["O", 0.8872, 0.6654, 0.5114], ["Ca", 0.3956, 0.308, 0.7367], ["O", 0.3858, 0.9895, 0.6098], ["Ca", 0.4677, 0.5842, 0.4872], ["O", 0.1143, 0.6396, 0.8868], ["Ca", 0.1843, 0.1431, 0.4814], ["O", 0.6291, 0.1771, 0.5216], ["Ta", 0.8912, 0.7253, 0.8375], ["Ta", 0.2084, 0.6693, 0.4116], ["O", 0.1185, 0.1592, 0.8397], ["Ca", 0.084, 0.9615, 0.7142], ["Ta", 0.4361, 0.4011, 0.5852], ["Ta", 0.5812, 0.4101, 0.8658], ["O", 0.8933, 0.2981, 0.5684], ["Ta", 0.2241, 0.0205, 0.6039], ["O", 0.1449, 0.0476, 0.3], ["O", 0.916, 0.5674, 0.8099], ["O", 0.323, 0.6152, 0.4376], ["O", 0.0379, 0.861, 0.7902], ["O", 0.6545, 0.5934, 0.2836], ["Ta", 0.543, 0.175, 0.4544], ["O", 0.0202, 0.8535, 0.8831], ["O", 0.2839, 0.133, 0.207], ["Ta", 0.8439, 0.4426, 0.4236], ["O", 0.4907, 0.2334, 0.3898], ["O", 0.6753, 0.3876, 0.4619], ["O", 0.0836, 0.7607, 0.6815], ["Ta", 0.1648, 0.0195, 0.8335], ["O", 0.3706, 0.1035, 0.484], ["O", 0.7578, 0.2503, 0.4069], ["O", 0.77, 0.5603, 0.7073], ["O", 0.2323, 0.64, 0.7906], ["O", 0.9602, 0.5792, 0.5891], ["O", 0.1607, 0.8612, 0.5548], ["O", 0.0569, 0.1625, 0.7281], ["Ta", 0.7503, 0.6087, 0.3455], ["O", 0.6156, 0.9988, 0.3345], ["O", 0.3077, 0.0475, 0.8832], ["O", 0.6825, 0.9932, 0.7148], ["O", 0.9939, 0.9318, 0.4339], ["O", 0.9004, 0.8011, 0.3393], ["O", 0.8384, 0.04, 0.6058], ["O", 0.5809, 0.2528, 0.8942], ["O", 0.2945, 0.776, 0.3541], ["Ta", 0.7254, 0.9109, 0.7662], ["O", 0.9132, 0.0648, 0.3577], ["Ta", 0.3331, 0.1313, 0.2751], ["O", 0.9708, 0.3628, 0.7696], ["O", 0.6497, 0.7661, 0.632], ["O", 0.9062, 0.4325, 0.6792], ["Ta", 0.8446, 0.7752, 0.4666], ["O", 0.3012, 0.1135, 0.6661], ["Ta", 0.7402, 0.0981, 0.5497], ["O", 0.7853, 0.4607, 0.3443], ["Ta", 0.4554, 0.528, 0.3001], ["O", 0.3293, 0.472, 0.5585], ["O", 0.2587, 0.4115, 0.7697], ["O", 0.0343, 0.5248, 0.3903], ["Ca", 0.6356, 0.2198, 0.3291], ["O", 0.1753, 0.5886, 0.5444], ["O", 0.523, 0.9996, 0.4415], ["Ca", 0.9111, 0.2242, 0.6665], ["O", 0.5622, 0.2437, 0.7107], ["O", 0.2891, 0.1887, 0.5687], ["Ta", 0.3827, 0.6214, 0.7571], ["O", 0.5325, 0.5731, 0.7399], ["Ta", 0.3768, 0.325, 0.3881], ["O", 0.2012, 0.1523, 0.3915], ["O", 0.0324, 0.9561, 0.6249], ["O", 0.6779, 0.7596, 0.4481], ["O", 0.5614, 0.5255, 0.3709], ["O", 0.3698, 0.477, 0.2365], ["O", 0.0774, 0.3798, 0.8534], ["Ta", 0.0538, 0.2506, 0.787], ["O", 0.0958, 0.2589, 0.5166], ["Ca", 0.5292, 0.877, 0.6445], ["O", 0.1173, 0.3271, 0.6247], ["Ta", 0.6611, 0.6403, 0.6848], ["O", 0.4704, 0.7047, 0.3051], ["Ca", 0.3944, 0.9182, 0.5204], ["O", 0.769, 0.7794, 0.8164], ["Ta", 0.0265, 0.9954, 0.3601], ["Ca", 0.7694, 0.3807, 0.7516], ["O", 0.1806, 0.7651, 0.4656], ["O", 0.3834, 0.0128, 0.3081], ["Ta", 0.4497, 0.871, 0.3075], ["O", 0.5628, 0.3111, 0.603], ["H", 0.3476, 0.1427, 0.1801], ["H", 0.3361, 0.3969, 0.2146], ["H", 0.5771, 0.2688, 0.2226], ["H", 0.481, 0.9737, 0.2203], ["H", 0.4943, 0.1614, 0.8906], ["H", 0.2709, 0.0131, 0.9164], ["H", 0.1135, 0.7244, 0.8961], ["H", 0.3186, 0.3654, 0.8702]]}, "structure_after_r2scan": {"lattice_angstrom": [[10.97, 0.0, 0.0], [-5.485, 9.5, 0.0], [0.0, 0.0, 26.66]], "sites_fractional": [["W", 0.0925, 0.6283, 0.0482], ["S", 0.7604, 0.2957, 0.9893], ["S", 0.7604, 0.2968, 0.1073], ["W", 0.2583, 0.9618, 0.0491], ["S", 0.9264, 0.6296, 0.9894], ["S", 0.926, 0.6288, 0.107], ["W", 0.0931, 0.1295, 0.0489], ["S", 0.7603, 0.7965, 0.9891], ["S", 0.7596, 0.7958, 0.1072], ["W", 0.2598, 0.4631, 0.0482], ["S", 0.9271, 0.1295, 0.9896], ["S", 0.9261, 0.1291, 0.1075], ["W", 0.4266, 0.7963, 0.0483], ["S", 0.0928, 0.4614, 0.9895], ["S", 0.0933, 0.4626, 0.1074], ["W", 0.4257, 0.2965, 0.0485], ["S", 0.0936, 0.9637, 0.99], ["S", 0.0915, 0.9619, 0.1078], ["W", 0.5932, 0.6302, 0.0481], ["S", 0.2588, 0.2954, 0.9895], ["S", 0.2595, 0.2975, 0.1073], ["W", 0.7602, 0.9625, 0.0483], ["S", 0.4262, 0.6298, 0.9892], ["S", 0.4267, 0.6298, 0.1072], ["W", 0.5942, 0.1297, 0.0485], ["S", 0.2593, 0.7966, 0.9898], ["S", 0.2591, 0.7946, 0.1073], ["W", 0.7597, 0.4624, 0.048], ["S", 0.4253, 0.1282, 0.9908], ["S", 0.4269, 0.1295, 0.107], ["W", 0.9262, 0.7959, 0.0483], ["S", 0.592, 0.4624, 0.9896], ["S", 0.5934, 0.4634, 0.107], ["W", 0.9267, 0.2959, 0.0485], ["S", 0.5938, 0.9633, 0.9895], ["S", 0.5935, 0.9625, 0.1073], ["Ca", 0.7608, 0.4223, 0.5479], ["O", 0.3812, 0.7006, 0.6893], ["O", 0.5936, 0.5034, 0.5466], ["Ta", 0.8599, 0.88, 0.6016], ["Ta", 0.0787, 0.5194, 0.8251], ["O", 0.4602, 0.8884, 0.239], ["O", 0.4384, 0.3152, 0.3072], ["O", 0.3318, 0.4414, 0.351], ["O", 0.8431, 0.7001, 0.6285], ["O", 0.4112, 0.4527, 0.8754], ["O", 0.549, 0.1918, 0.2444], ["Ta", 0.9534, 0.6158, 0.6624], ["O", 0.6816, 0.1396, 0.6351], ["O", 0.5313, 0.802, 0.7908], ["O", 0.8139, 0.8378, 0.7154], ["Ca", 0.747, 0.0247, 0.4153], ["O", 0.5844, 0.4105, 0.7989], ["O", 0.5112, 0.4843, 0.654], ["O", 0.2738, 0.1148, 0.7806], ["O", 0.9693, 0.4943, 0.4867], ["O", 0.8212, 0.061, 0.8112], ["Ta", 0.5371, 0.1706, 0.6522], ["O", 0.3927, 0.3763, 0.4568], ["O", 0.8261, 0.0825, 0.4932], ["Ta", 0.1168, 0.3831, 0.5668], ["Ta", 0.078, 0.6677, 0.5318], ["O", 0.8874, 0.8835, 0.5336], ["O", 0.7461, 0.582, 0.8823], ["O", 0.8561, 0.6363, 0.4193], ["O", 0.5923, 0.9238, 0.558], ["O", 0.9018, 0.6675, 0.5158], ["Ca", 0.4084, 0.324, 0.7357], ["O", 0.4013, 0.9911, 0.6148], ["Ca", 0.4869, 0.5928, 0.4934], ["O", 0.1012, 0.6055, 0.8889], ["Ca", 0.201, 0.1489, 0.4846], ["O", 0.6444, 0.1835, 0.5242], ["Ta", 0.897, 0.7199, 0.8371], ["Ta", 0.2299, 0.6756, 0.4155], ["O", 0.0838, 0.1175, 0.8468], ["Ca", 0.0893, 0.9771, 0.7172], ["Ta", 0.4517, 0.4008, 0.5897], ["Ta", 0.5693, 0.4319, 0.8648], ["O", 0.9104, 0.3032, 0.5715], ["Ta", 0.2377, 0.0207, 0.6083], ["O", 0.1655, 0.0517, 0.3031], ["O", 0.9286, 0.5718, 0.8099], ["O", 0.3462, 0.624, 0.4416], ["O", 0.0518, 0.8597, 0.79], ["O", 0.6751, 0.5971, 0.2859], ["Ta", 0.562, 0.183, 0.4559], ["O", 0.0303, 0.8369, 0.8832], ["O", 0.3, 0.1636, 0.2105], ["Ta", 0.8648, 0.4492, 0.4253], ["O", 0.5131, 0.2469, 0.3921], ["O", 0.6974, 0.3941, 0.4647], ["O", 0.1032, 0.7817, 0.6813], ["Ta", 0.1698, 0.0106, 0.8339], ["O", 0.3883, 0.1113, 0.4844], ["O", 0.775, 0.2563, 0.4082], ["O", 0.7846, 0.5676, 0.7069], ["O", 0.2316, 0.6447, 0.7886], ["O", 0.9763, 0.5794, 0.5935], ["O", 0.1762, 0.8638, 0.5587], ["O", 0.0352, 0.1597, 0.7398], ["Ta", 0.7707, 0.615, 0.3478], ["O", 0.6351, 0.0077, 0.3358], ["O", 0.3246, 0.0262, 0.8755], ["O", 0.6922, 0.9906, 0.7153], ["O", 0.0184, 0.9352, 0.4353], ["O", 0.9168, 0.8085, 0.3426], ["O", 0.8498, 0.0447, 0.6069], ["O", 0.5535, 0.2675, 0.8921], ["O", 0.315, 0.7858, 0.3584], ["Ta", 0.7175, 0.8984, 0.7678], ["O", 0.9356, 0.074, 0.3607], ["Ta", 0.353, 0.1416, 0.2765], ["O", 0.9415, 0.3444, 0.7866], ["O", 0.6661, 0.768, 0.6277], ["O", 0.9368, 0.4501, 0.6886], ["Ta", 0.8687, 0.7803, 0.4695], ["O", 0.3177, 0.1214, 0.6693], ["Ta", 0.7576, 0.1052, 0.5508], ["O", 0.8057, 0.4662, 0.347], ["Ta", 0.4777, 0.5384, 0.3025], ["O", 0.3439, 0.472, 0.5635], ["O", 0.2922, 0.4414, 0.7554], ["O", 0.057, 0.5286, 0.3942], ["Ca", 0.6527, 0.2277, 0.3296], ["O", 0.1908, 0.5896, 0.5489], ["O", 0.5422, 0.0076, 0.4432], ["Ca", 0.921, 0.2293, 0.6694], ["O", 0.5731, 0.2451, 0.7156], ["O", 0.3061, 0.1877, 0.5717], ["Ta", 0.3863, 0.6361, 0.7505], ["O", 0.5643, 0.6264, 0.7387], ["Ta", 0.396, 0.3351, 0.3917], ["O", 0.2209, 0.1633, 0.3948], ["O", 0.05, 0.9727, 0.6287], ["O", 0.6999, 0.7626, 0.4541], ["O", 0.5837, 0.5379, 0.3736], ["O", 0.3898, 0.4822, 0.2395], ["O", 0.127, 0.3826, 0.8464], ["Ta", 0.0079, 0.2109, 0.8019], ["O", 0.1119, 0.2646, 0.5194], ["Ca", 0.5484, 0.8841, 0.6429], ["O", 0.1288, 0.3218, 0.6287], ["Ta", 0.6832, 0.6567, 0.6834], ["O", 0.4916, 0.7145, 0.3074], ["Ca", 0.4109, 0.9289, 0.5225], ["O", 0.7852, 0.7873, 0.8131], ["Ta", 0.048, 0.0034, 0.3628], ["Ca", 0.7719, 0.3909, 0.7558], ["O", 0.1988, 0.7686, 0.4699], ["O", 0.4074, 0.0273, 0.3114], ["Ta", 0.4668, 0.8797, 0.3104], ["O", 0.5786, 0.3139, 0.6079], ["H", 0.3363, 0.1516, 0.179], ["H", 0.3447, 0.3944, 0.2213], ["H", 0.5831, 0.2583, 0.2171], ["H", 0.4947, 0.9803, 0.2239], ["H", 0.4788, 0.1689, 0.885], ["H", 0.314, 0.9515, 0.8973], ["H", 0.0814, 0.6783, 0.8996], ["H", 0.3154, 0.4258, 0.8642]]}, "definitions": "The barrier for holes is the channel's valence edge less the insulator's, and that for electrons is the insulator's conduction edge less the channel's. By our own rule, the glass's valence edge passes over one filled level for every 20 anions, which in oxides usually puts it 0.2 to 0.7 eV under the highest, and with nitrogen can put it further. Its conduction edge passes over up to as many empty levels that are spread over fewer than ten atoms.", "run_times": ["r²SCAN and HSE06 on the channel in our DFT code, 2 runs (3 to 12 atoms): 22 to 28 s each on 16 vCPUs (AMD EPYC, Intel Xeon).", "melt, quench and vibrations of the glass with PET-MAD, 6 runs (104 atoms): 1,608 to 1,800 s each on 4 vCPUs (AMD EPYC).", "r²SCAN relaxation of the glass in our DFT code, 6 runs (104 atoms): 127 to 1,175 s each on 16 vCPUs (AMD EPYC, Intel Xeon).", "levels of the glass in our DFT code, once with HSE06 and twice with dielectric-dependent PBE0, 6 runs (104 atoms): 307 to 960 s each on 16 vCPUs (AMD EPYC, Intel Xeon).", "melt and quench of the film with PET-MAD, 16 runs (125 atoms): 1,939 to 2,838 s each on 4 vCPUs (AMD EPYC).", "relaxation of the sheet on the film with PET-MAD and D3, 16 runs (161 atoms): 454 to 661 s each on 4 vCPUs (AMD EPYC).", "r²SCAN+rVV10 relaxation of the stack in our DFT code, 16 runs (161 atoms): 71 to 257 s each on 16 vCPUs (AMD EPYC, Intel Xeon)."]}